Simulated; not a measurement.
{"formula": "UFe3B2", "space_group": "P6/mmm", "property": "phonon spectrum", "method": {"name": "harmonic phonons by finite displacements in r²SCAN", "program": "The DFT code for the forces and phonopy 4.13 for the interpolation, with our own scripts for the force constants and sums", "known_error": "In our tests on crystals that r²SCAN makes magnetic metals, the highest optical frequency at Γ, without any longitudinal shift, was typically 4% from the measured one and at worst 19% (12 crystals), but it gave a stable ferromagnet (hcp Co) a large imaginary mode in two programs."}, "notes": ["The force constants are from frozen waves at 12 distinct wavevectors, on a superlattice that is at least 11 Å across.", "The electrons are smeared by 0.15 eV, which weakens any anomaly that comes from the Fermi surface.", "The sums over the modes are given whether or not the crystal survives to each temperature, and leave out anharmonicity, thermal expansion, the electrons' part and the spins' part.", "The forces are those of its calculated ferrimagnetic order at 0 K.", "The k-points can move a metal's low modes far: in our tests a denser mesh raised one by half in one metal, and made a large imaginary one real in another.", "An instability that the Fermi surface causes between the calculated wavevectors could be missed, as could a weak one to a uniform strain.", "The Debye temperature is that of a Debye spectrum with the same mean frequency, and can lie far from the usual one, which rests on the sound waves.", "The dispersion's lines are in the reciprocal axes of the conventional cell, and run from Γ up to the wave that doubles the primitive cell. A point with * is interpolated, which is least sure for the lowest branches, and can make a real mode imaginary.", "The vibrations are calculated without spin–orbit coupling, which can shift them with such heavy atoms.", "The remaining notes are on the crystal's structure and ground state.", "r²SCAN puts the magnetic metals Cr, Fe and Co too low in energy beside many of their compounds, so one that has been made can seem unstable, most of all where that element is among its competing phases.", "A partly filled 5f shell has several states in r²SCAN, and a calculation can end in one that is up to 0.1 eV per atom above the lowest, with another gap and another ranking of the magnetic orders. In our tests, r²SCAN's volumes for metals with moments on uranium ran from 4% too small to 7% too large.", "DFT can miss strong correlation in the 5f bands of uranium, so the real states at the Fermi level may be quite different.", "r²SCAN can give a metal moments that are too large, or that the real one lacks, and can choose the wrong order."], "caution": "The crystal's structure or ground state is in some doubt; see the notes after the results.", "values": {"has_imaginary_modes": false, "highest_frequency_cm-1": 667, "optical_frequencies_at_gamma_cm-1": [98, 143, 150, 150, 238, 238, 295, 295, 429, 479, 479, 509, 509, 589, 614], "frequencies_at_zone_boundary_cm-1": {"M": [47, 77, 87, 101, 150, 195, 214, 220, 231, 242, 276, 373, 471, 474, 520, 531, 611, 611], "A": [76, 76, 95, 95, 103, 122, 167, 167, 262, 312, 312, 354, 477, 477, 504, 508, 508, 667], "L": [79, 88, 122, 126, 159, 170, 180, 218, 222, 281, 301, 342, 471, 484, 514, 518, 605, 657]}, "dispersion_cm-1": {"(ζ, 0, 0)": {"ζ = 0": [0, 0, 0, 98, 143, 150, 150, 238, 238, 295, 295, 429, 479, 479, 509, 509, 589, 614], "ζ = 1/8*": [24, 30, 50, 98, 141, 149, 152, 235, 238, 289, 295, 420, 475, 477, 512, 513, 593, 614], "ζ = 1/4": [42, 56, 85, 97, 140, 154, 166, 227, 240, 272, 295, 399, 469, 474, 517, 520, 602, 613], "ζ = 3/8*": [48, 72, 90, 98, 145, 176, 198, 219, 241, 249, 287, 379, 470, 472, 521, 528, 609, 612], "ζ = 1/2": [47, 77, 87, 101, 150, 195, 214, 220, 231, 242, 276, 373, 471, 474, 520, 531, 611, 611]}, "(ζ, ζ, 0)": {"ζ = 0": [0, 0, 0, 98, 143, 150, 150, 238, 238, 295, 295, 429, 479, 479, 509, 509, 589, 614], "ζ = 1/6*": [56, 62, 91, 98, 142, 145, 183, 222, 242, 262, 299, 390, 470, 472, 517, 525, 605, 613], "ζ = 1/4": [76, 80, 94, 117, 148, 157, 204, 222, 226, 246, 305, 360, 465, 481, 512, 536, 610, 611], "ζ = 1/3*": [79, 91, 91, 145, 145, 181, 181, 193, 243, 248, 329, 329, 463, 497, 497, 541, 610, 610], "ζ = 1/2": [47, 77, 87, 101, 150, 195, 214, 220, 231, 242, 276, 373, 471, 474, 520, 531, 611, 611]}, "(0, 0, ζ)": {"ζ = 0": [0, 0, 0, 98, 143, 150, 150, 238, 238, 295, 295, 429, 479, 479, 509, 509, 589, 614], "ζ = 1/8*": [42, 42, 54, 95, 149, 149, 157, 224, 224, 295, 295, 414, 478, 478, 507, 507, 593, 604], "ζ = 1/4": [68, 68, 90, 92, 153, 153, 185, 185, 199, 300, 300, 385, 477, 477, 505, 505, 549, 634], "ζ = 3/8*": [75, 75, 98, 113, 129, 129, 162, 162, 244, 308, 308, 362, 477, 477, 506, 506, 515, 658], "ζ = 1/2": [76, 76, 95, 95, 103, 122, 167, 167, 262, 312, 312, 354, 477, 477, 504, 508, 508, 667]}}, "density_of_states": {"bin_width_cm-1": 40, "percent_of_modes": [0, 5, 14, 10, 10, 9, 4, 7, 3, 3, 0, 9, 10, 3, 1, 7, 2]}, "mean_frequency_cm-1": 303, "mean_frequency_by_element_cm-1": {"U": 95, "Fe": 233, "B": 512}, "debye_temperature_of_the_mean_frequency_K": 581, "widest_gap_cm-1": 33, "branch_groups": [{"branches": 12, "range_cm-1": [0, 429], "kinetic_energy_percent": {"Fe": 71, "U": 25}}, {"branches": 6, "range_cm-1": [462, 667], "kinetic_energy_percent": {"B": 92}}], "zero_point_energy_meV_per_atom": 56.4, "vibrational_free_energy_meV_per_atom": {"50 K": 56, "100 K": 54, "200 K": 42, "298 K": 21, "600 K": -79, "1000 K": -268}, "vibrational_entropy_J_per_K_mol_atoms": {"50 K": 2.0, "100 K": 6.8, "200 K": 16.1, "298 K": 23.5, "600 K": 39.1, "1000 K": 51.3}, "isochoric_heat_capacity_J_per_K_mol_atoms": {"50 K": 4.3, "100 K": 10.0, "200 K": 16.8, "298 K": 20.3, "600 K": 23.5, "1000 K": 24.4}, "isochoric_specific_heat_at_298_K_J_per_g_K": 0.285, "mean_on_site_force_constant_N_per_m": {"U": 142, "Fe": 216, "B": 174}, "rms_displacement_along_one_axis_at_298_K_Å": {"U": 0.067, "Fe": 0.071, "B": 0.075}, "rms_displacement_along_one_axis_at_0_K_Å": {"U": 0.029, "Fe": 0.04, "B": 0.058}, "rms_displacement_by_axis_at_298_K_Å": {"U": {"c": 0.064, "perpendicular to c": 0.068}, "Fe": {"c": 0.071, "perpendicular to c": 0.071}, "B": {"c": 0.069, "perpendicular to c": 0.078}}}, "structure": {"cell": {"a": 5.016, "c": 2.997}, "sites": [["U", "1a", 0, 0, 0], ["Fe", "3g", 0.5, 0, 0.5], ["B", "2c", "1/3", "2/3", 0]], "relaxed_in": "r²SCAN", "starting_structure": "a measured one from the Crystallography Open Database"}, "ground_state": {"method": "r²SCAN", "program": "dft", "energy_above_hull_meV_per_atom": 60, "magnetic_order": "ferrimagnetic"}, "notes_on_the_results": {"notes": ["The zone's boundary is listed only where a wave doubles the cell. The softest mode there has 96% of its kinetic energy on Fe, and moves the atoms mostly perpendicular to c. Fe moves furthest.", "The remaining notes are on the crystal's structure and ground state.", "The ground state's moments on uranium are the spins alone, without the orbital moments that spin–orbit coupling brings. The real moments on uranium, and their order, may be quite different, and in many such metals they vanish."]}, "run_times": {"this_property": ["r²SCAN single point (6 atoms, 2,880 k-points, spin-polarised): 75 s on 4 vCPUs (Intel Xeon).", "r²SCAN single point, 43 runs (spin-polarised): from 3.7 min (6 atoms, 2,880 k-points) to 70 min (24 atoms, 720 k-points) on 16 vCPUs (Intel Xeon), summing to 17 h.", "phonopy, phonon spectrum and thermal properties from given force constants (6 atoms): 1 s on 4 vCPUs (AMD EPYC).", "phonopy, phonon density of states from given force constants (6 atoms): 2 s on 4 vCPUs (AMD EPYC).", "phonopy, phonon dispersion from given force constants (6 atoms): 2 s on 4 vCPUs (AMD EPYC).", "Together these used 278 vCPU-hours."]}}